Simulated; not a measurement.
{"formula": "Tl2SeO4", "space_group": "Pnma", "property": "shifts of the vibrations at Γ with pressure", "method": {"name": "harmonic modes at Γ, from force constants by perturbation theory in r²SCAN, in cells with 2% less and more volume, with the shape and atoms relaxed", "program": "The DFT code, with our own scripts for the modes and their slopes", "known_error": "In our tests on 14 insulators without moments, half of 62 measured slopes, all under 10 cm⁻¹ per GPa, were met within 0.4, and nine in ten within 1.1."}, "notes": ["A Grüneisen parameter is −d ln ν/d ln V, and a slope is that times the frequency over the bulk modulus, both at zero pressure and 0 K.", "Under 50 cm⁻¹ neither a Grüneisen parameter nor a slope counts as a value, since a small error in the forces can change them much.", "In our tests, two codes' Grüneisen parameters differed by up to 0.15 for lines above 170 cm⁻¹, and mostly by up to 0.4 for those from 90 to 150, and none under 90 was compared. For a line near 90 cm⁻¹ that pressure softens fast, they were −5.9 and −4.4.", "Polar modes are taken at their transverse frequencies.", "The vibrations are calculated without spin–orbit coupling, which can shift them with such heavy atoms.", "The remaining notes are on the crystal's structure and ground state.", "The gap in r²SCAN is typically 20 to 30% too narrow, by our tests.", "With spin–orbit coupling a gap in r²SCAN is usually too narrow, so it needn't be nearer the real one than the gap without."], "caution": "Some of these results are doubtful; see the notes after them.", "structure": {"cell": {"a": 8.008, "b": 5.874, "c": 11.257}, "sites": [["Tl", "4c", 0.0153, 0.25, 0.2226], ["Tl", "4c", 0.3252, 0.25, 0.9186], ["Se", "4c", 0.2933, 0.25, 0.5712], ["O", "4c", 0.2537, 0.25, 0.4265], ["O", "4c", 0.4953, 0.25, 0.5982], ["O", "8d", 0.2077, 0.0176, 0.6277]], "relaxed_in": "r²SCAN", "starting_structure": "a measured one from the Crystallography Open Database"}, "values": {"highest_mode_slope_cm-1_per_GPa": 1.4, "highest_mode_gruneisen_parameter": 0.04, "least_gruneisen_parameter_of_modes_from_50_cm-1": null, "modes": [{"frequency_cm-1": 15, "symmetry": "Ag", "allowed_in": "Raman", "gruneisen_parameter": null, "slope_cm-1_per_GPa": null, "kinetic_energy_and_motion": "Tl 74%, O 20%"}, {"frequency_cm-1": 16, "symmetry": "B2g", "allowed_in": "Raman", "gruneisen_parameter": null, "slope_cm-1_per_GPa": null, "kinetic_energy_and_motion": "Tl 83%"}, {"frequency_cm-1": 17, "symmetry": "Au", "allowed_in": "neither Raman nor infrared", "gruneisen_parameter": null, "slope_cm-1_per_GPa": null, "kinetic_energy_and_motion": "Tl 79%, O 17%"}, {"frequency_cm-1": 24, "symmetry": "B3u", "allowed_in": "infrared", "gruneisen_parameter": null, "slope_cm-1_per_GPa": null, "kinetic_energy_and_motion": "Tl 61%, O 35%"}, {"frequency_cm-1": 24, "symmetry": "B1g", "allowed_in": "Raman", "gruneisen_parameter": null, "slope_cm-1_per_GPa": null, "kinetic_energy_and_motion": "Tl 95%"}, {"frequency_cm-1": 24, "symmetry": "B3g", "allowed_in": "Raman", "gruneisen_parameter": null, "slope_cm-1_per_GPa": null, "kinetic_energy_and_motion": "Tl 93%"}, {"frequency_cm-1": 27, "symmetry": "Ag", "allowed_in": "Raman", "gruneisen_parameter": null, "slope_cm-1_per_GPa": null, "kinetic_energy_and_motion": "Tl 82%"}, {"frequency_cm-1": 29, "symmetry": "B1u", "allowed_in": "infrared", "gruneisen_parameter": null, "slope_cm-1_per_GPa": null, "kinetic_energy_and_motion": "Tl 83%"}, {"frequency_cm-1": 30, "symmetry": "Au", "allowed_in": "neither Raman nor infrared", "gruneisen_parameter": null, "slope_cm-1_per_GPa": null, "kinetic_energy_and_motion": "Tl 83%"}, {"frequency_cm-1": 34, "symmetry": "B1g", "allowed_in": "Raman", "gruneisen_parameter": null, "slope_cm-1_per_GPa": null, "kinetic_energy_and_motion": "Tl 72%, Se 15%"}, {"frequency_cm-1": 35, "symmetry": "Ag", "allowed_in": "Raman", "gruneisen_parameter": null, "slope_cm-1_per_GPa": null, "kinetic_energy_and_motion": "Tl 89%"}, {"frequency_cm-1": 37, "symmetry": "B2u", "allowed_in": "infrared", "gruneisen_parameter": null, "slope_cm-1_per_GPa": null, "kinetic_energy_and_motion": "Tl 74%, O 21%"}, {"frequency_cm-1": 37, "symmetry": "B3u", "allowed_in": "infrared", "gruneisen_parameter": null, "slope_cm-1_per_GPa": null, "kinetic_energy_and_motion": "Tl 97%"}, {"frequency_cm-1": 39, "symmetry": "B3g", "allowed_in": "Raman", "gruneisen_parameter": null, "slope_cm-1_per_GPa": null, "kinetic_energy_and_motion": "Tl 88%"}, {"frequency_cm-1": 41, "symmetry": "B2g", "allowed_in": "Raman", "gruneisen_parameter": null, "slope_cm-1_per_GPa": null, "kinetic_energy_and_motion": "Tl 76%"}, {"frequency_cm-1": 46, "symmetry": "B3u", "allowed_in": "infrared", "gruneisen_parameter": null, "slope_cm-1_per_GPa": null, "kinetic_energy_and_motion": "Tl 90%"}, {"frequency_cm-1": 47, "symmetry": "Ag", "allowed_in": "Raman", "gruneisen_parameter": null, "slope_cm-1_per_GPa": null, "kinetic_energy_and_motion": "Tl 82%"}, {"frequency_cm-1": 49, "symmetry": "B1u", "allowed_in": "infrared", "gruneisen_parameter": null, "slope_cm-1_per_GPa": null, "kinetic_energy_and_motion": "Tl 89%"}, {"frequency_cm-1": 53, "symmetry": "B2g", "allowed_in": "Raman", "gruneisen_parameter": 0.6, "slope_cm-1_per_GPa": 1.4, "kinetic_energy_and_motion": "Tl 86%"}, {"frequency_cm-1": 54, "symmetry": "B2u", "allowed_in": "infrared", "gruneisen_parameter": 1.8, "slope_cm-1_per_GPa": 4.1, "kinetic_energy_and_motion": "Tl 43%, O 33%, Se 24%"}, {"frequency_cm-1": 55, "symmetry": "B3u", "allowed_in": "infrared", "gruneisen_parameter": null, "slope_cm-1_per_GPa": null, "kinetic_energy_and_motion": "O 43%, Tl 41%, Se 15%"}, {"frequency_cm-1": 56, "symmetry": "B1u", "allowed_in": "infrared", "gruneisen_parameter": 1.5, "slope_cm-1_per_GPa": 3.5, "kinetic_energy_and_motion": "O 47%, Tl 26%, Se 26%"}, {"frequency_cm-1": 57, "symmetry": "Au", "allowed_in": "neither Raman nor infrared", "gruneisen_parameter": 4.0, "slope_cm-1_per_GPa": 9.7, "kinetic_energy_and_motion": "O 54%, Tl 24%, Se 22%"}, {"frequency_cm-1": 58, "symmetry": "Ag", "allowed_in": "Raman", "gruneisen_parameter": null, "slope_cm-1_per_GPa": null, "kinetic_energy_and_motion": "O 48%, Tl 37%"}, {"frequency_cm-1": 64, "symmetry": "B2g", "allowed_in": "Raman", "gruneisen_parameter": 0.9, "slope_cm-1_per_GPa": 2.4, "kinetic_energy_and_motion": "Tl 80%"}, {"frequency_cm-1": 66, "symmetry": "B1u", "allowed_in": "infrared", "gruneisen_parameter": 1.9, "slope_cm-1_per_GPa": 5.3, "kinetic_energy_and_motion": "Tl 91%"}, {"frequency_cm-1": 69, "symmetry": "B3g", "allowed_in": "Raman", "gruneisen_parameter": 0.3, "slope_cm-1_per_GPa": 0.9, "kinetic_energy_and_motion": "O 59%, Se 30%; shifts SeO₄ groups"}, {"frequency_cm-1": 69, "symmetry": "B1g", "allowed_in": "Raman", "gruneisen_parameter": 2.2, "slope_cm-1_per_GPa": 6.5, "kinetic_energy_and_motion": "O 47%, Se 31%, Tl 22%; shifts SeO₄ groups"}, {"frequency_cm-1": 74, "symmetry": "Ag", "allowed_in": "Raman", "gruneisen_parameter": 2.2, "slope_cm-1_per_GPa": 7.1, "kinetic_energy_and_motion": "Se 45%, O 42%; shifts SeO₄ groups"}, {"frequency_cm-1": 74, "symmetry": "B2g", "allowed_in": "Raman", "gruneisen_parameter": 2.3, "slope_cm-1_per_GPa": 7.2, "kinetic_energy_and_motion": "Tl 41%, Se 30%, O 29%; shifts SeO₄ groups"}, {"frequency_cm-1": 78, "symmetry": "B1g", "allowed_in": "Raman", "gruneisen_parameter": -1.7, "slope_cm-1_per_GPa": -5.7, "kinetic_energy_and_motion": "O 96%; turns SeO₄ groups"}, {"frequency_cm-1": 79, "symmetry": "B2g", "allowed_in": "Raman", "gruneisen_parameter": 0.4, "slope_cm-1_per_GPa": 1.4, "kinetic_energy_and_motion": "O 53%, Tl 24%, Se 23%"}, {"frequency_cm-1": 79, "symmetry": "Au", "allowed_in": "neither Raman nor infrared", "gruneisen_parameter": 1.9, "slope_cm-1_per_GPa": 6.3, "kinetic_energy_and_motion": "O 75%; turns SeO₄ groups"}, {"frequency_cm-1": 82, "symmetry": "B2u", "allowed_in": "infrared", "gruneisen_parameter": -0.2, "slope_cm-1_per_GPa": -0.6, "kinetic_energy_and_motion": "O 94%; turns SeO₄ groups"}, {"frequency_cm-1": 82, "symmetry": "B3u", "allowed_in": "infrared", "gruneisen_parameter": 1.1, "slope_cm-1_per_GPa": 4.0, "kinetic_energy_and_motion": "O 39%, Se 33%, Tl 27%; shifts SeO₄ groups"}, {"frequency_cm-1": 84, "symmetry": "B3g", "allowed_in": "Raman", "gruneisen_parameter": -1.9, "slope_cm-1_per_GPa": -6.9, "kinetic_energy_and_motion": "O 89%; turns SeO₄ groups"}, {"frequency_cm-1": 85, "symmetry": "B1u", "allowed_in": "infrared", "gruneisen_parameter": 0.0, "slope_cm-1_per_GPa": 0.1, "kinetic_energy_and_motion": "O 46%, Se 34%, Tl 20%; shifts SeO₄ groups"}, {"frequency_cm-1": 87, "symmetry": "B2u", "allowed_in": "infrared", "gruneisen_parameter": -1.6, "slope_cm-1_per_GPa": -5.9, "kinetic_energy_and_motion": "O 93%; turns SeO₄ groups"}, {"frequency_cm-1": 88, "symmetry": "B3g", "allowed_in": "Raman", "gruneisen_parameter": 3.8, "slope_cm-1_per_GPa": 14.3, "kinetic_energy_and_motion": "O 88%; turns SeO₄ groups"}, {"frequency_cm-1": 92, "symmetry": "Au", "allowed_in": "neither Raman nor infrared", "gruneisen_parameter": -3.5, "slope_cm-1_per_GPa": -13.6, "kinetic_energy_and_motion": "O 96%; turns SeO₄ groups"}, {"frequency_cm-1": 97, "symmetry": "Ag", "allowed_in": "Raman", "gruneisen_parameter": 1.1, "slope_cm-1_per_GPa": 4.3, "kinetic_energy_and_motion": "O 59%, Tl 22%, Se 19%"}, {"frequency_cm-1": 97, "symmetry": "B1g", "allowed_in": "Raman", "gruneisen_parameter": 2.1, "slope_cm-1_per_GPa": 8.8, "kinetic_energy_and_motion": "O 90%; turns SeO₄ groups"}, {"frequency_cm-1": 108, "symmetry": "B1u", "allowed_in": "infrared", "gruneisen_parameter": 0.7, "slope_cm-1_per_GPa": 3.0, "kinetic_energy_and_motion": "O 65%, Se 19%, Tl 16%"}, {"frequency_cm-1": 116, "symmetry": "B2g", "allowed_in": "Raman", "gruneisen_parameter": 0.8, "slope_cm-1_per_GPa": 4.0, "kinetic_energy_and_motion": "O 58%, Se 32%"}, {"frequency_cm-1": 125, "symmetry": "B3u", "allowed_in": "infrared", "gruneisen_parameter": 0.0, "slope_cm-1_per_GPa": -0.1, "kinetic_energy_and_motion": "O 49%, Se 42%; shifts SeO₄ groups"}, {"frequency_cm-1": 299, "symmetry": "Ag", "allowed_in": "Raman", "gruneisen_parameter": -0.01, "slope_cm-1_per_GPa": -0.1, "kinetic_energy_and_motion": "O 99%; bends SeO₄ groups"}, {"frequency_cm-1": 304, "symmetry": "B2g", "allowed_in": "Raman", "gruneisen_parameter": 0.05, "slope_cm-1_per_GPa": 0.7, "kinetic_energy_and_motion": "O 99%; bends SeO₄ groups"}, {"frequency_cm-1": 307, "symmetry": "B3u", "allowed_in": "infrared", "gruneisen_parameter": 0.1, "slope_cm-1_per_GPa": 1.3, "kinetic_energy_and_motion": "O 100%; bends SeO₄ groups"}, {"frequency_cm-1": 308, "symmetry": "B3g", "allowed_in": "Raman", "gruneisen_parameter": -0.06, "slope_cm-1_per_GPa": -0.8, "kinetic_energy_and_motion": "O 100%; bends SeO₄ groups"}, {"frequency_cm-1": 310, "symmetry": "B2u", "allowed_in": "infrared", "gruneisen_parameter": -0.14, "slope_cm-1_per_GPa": -1.9, "kinetic_energy_and_motion": "O 100%; bends SeO₄ groups"}, {"frequency_cm-1": 311, "symmetry": "B1g", "allowed_in": "Raman", "gruneisen_parameter": 0.02, "slope_cm-1_per_GPa": 0.3, "kinetic_energy_and_motion": "O 100%; bends SeO₄ groups"}, {"frequency_cm-1": 312, "symmetry": "Au", "allowed_in": "neither Raman nor infrared", "gruneisen_parameter": -0.13, "slope_cm-1_per_GPa": -1.7, "kinetic_energy_and_motion": "O 100%; bends SeO₄ groups"}, {"frequency_cm-1": 320, "symmetry": "B1u", "allowed_in": "infrared", "gruneisen_parameter": 0.09, "slope_cm-1_per_GPa": 1.2, "kinetic_energy_and_motion": "O 99%; bends SeO₄ groups"}, {"frequency_cm-1": 372, "symmetry": "Au", "allowed_in": "neither Raman nor infrared", "gruneisen_parameter": 0.01, "slope_cm-1_per_GPa": 0.2, "kinetic_energy_and_motion": "O 71%, Se 28%; bends SeO₄ groups"}, {"frequency_cm-1": 373, "symmetry": "B2u", "allowed_in": "infrared", "gruneisen_parameter": 0.02, "slope_cm-1_per_GPa": 0.2, "kinetic_energy_and_motion": "O 71%, Se 29%; bends SeO₄ groups"}, {"frequency_cm-1": 374, "symmetry": "B1u", "allowed_in": "infrared", "gruneisen_parameter": -0.16, "slope_cm-1_per_GPa": -2.6, "kinetic_energy_and_motion": "O 76%, Se 24%; bends SeO₄ groups"}, {"frequency_cm-1": 378, "symmetry": "Ag", "allowed_in": "Raman", "gruneisen_parameter": -0.28, "slope_cm-1_per_GPa": -4.5, "kinetic_energy_and_motion": "O 76%, Se 24%; bends SeO₄ groups"}, {"frequency_cm-1": 381, "symmetry": "B3g", "allowed_in": "Raman", "gruneisen_parameter": -0.09, "slope_cm-1_per_GPa": -1.5, "kinetic_energy_and_motion": "O 73%, Se 27%; bends SeO₄ groups"}, {"frequency_cm-1": 381, "symmetry": "B1g", "allowed_in": "Raman", "gruneisen_parameter": -0.08, "slope_cm-1_per_GPa": -1.3, "kinetic_energy_and_motion": "O 72%, Se 27%; bends SeO₄ groups"}, {"frequency_cm-1": 382, "symmetry": "B3u", "allowed_in": "infrared", "gruneisen_parameter": 0.07, "slope_cm-1_per_GPa": 1.2, "kinetic_energy_and_motion": "O 76%, Se 23%; bends SeO₄ groups"}, {"frequency_cm-1": 384, "symmetry": "B2g", "allowed_in": "Raman", "gruneisen_parameter": -0.19, "slope_cm-1_per_GPa": -3.1, "kinetic_energy_and_motion": "O 78%, Se 22%; bends SeO₄ groups"}, {"frequency_cm-1": 394, "symmetry": "B1u", "allowed_in": "infrared", "gruneisen_parameter": -0.18, "slope_cm-1_per_GPa": -3.1, "kinetic_energy_and_motion": "O 75%, Se 24%; bends SeO₄ groups"}, {"frequency_cm-1": 400, "symmetry": "Ag", "allowed_in": "Raman", "gruneisen_parameter": -0.07, "slope_cm-1_per_GPa": -1.1, "kinetic_energy_and_motion": "O 75%, Se 24%; bends SeO₄ groups"}, {"frequency_cm-1": 407, "symmetry": "B3u", "allowed_in": "infrared", "gruneisen_parameter": -0.28, "slope_cm-1_per_GPa": -4.9, "kinetic_energy_and_motion": "O 81%, Se 19%; bends SeO₄ groups"}, {"frequency_cm-1": 416, "symmetry": "B2g", "allowed_in": "Raman", "gruneisen_parameter": -0.03, "slope_cm-1_per_GPa": -0.5, "kinetic_energy_and_motion": "O 79%, Se 21%; bends SeO₄ groups"}, {"frequency_cm-1": 804, "symmetry": "B2g", "allowed_in": "Raman", "gruneisen_parameter": 0.14, "slope_cm-1_per_GPa": 4.6, "kinetic_energy_and_motion": "O 80%, Se 20%; stretches Se–O antisymmetrically"}, {"frequency_cm-1": 806, "symmetry": "B1u", "allowed_in": "infrared", "gruneisen_parameter": 0.13, "slope_cm-1_per_GPa": 4.5, "kinetic_energy_and_motion": "O 82%, Se 18%; stretches Se–O antisymmetrically"}, {"frequency_cm-1": 813, "symmetry": "Ag", "allowed_in": "Raman", "gruneisen_parameter": 0.08, "slope_cm-1_per_GPa": 2.9, "kinetic_energy_and_motion": "O 86%; stretches Se–O"}, {"frequency_cm-1": 815, "symmetry": "B3u", "allowed_in": "infrared", "gruneisen_parameter": 0.08, "slope_cm-1_per_GPa": 2.6, "kinetic_energy_and_motion": "O 99%; stretches Se–O symmetrically"}, {"frequency_cm-1": 816, "symmetry": "B1u", "allowed_in": "infrared", "gruneisen_parameter": 0.13, "slope_cm-1_per_GPa": 4.4, "kinetic_energy_and_motion": "O 95%; stretches Se–O"}, {"frequency_cm-1": 818, "symmetry": "B2g", "allowed_in": "Raman", "gruneisen_parameter": 0.08, "slope_cm-1_per_GPa": 2.9, "kinetic_energy_and_motion": "O 98%; stretches Se–O symmetrically"}, {"frequency_cm-1": 818, "symmetry": "Ag", "allowed_in": "Raman", "gruneisen_parameter": 0.11, "slope_cm-1_per_GPa": 3.8, "kinetic_energy_and_motion": "O 92%; stretches Se–O"}, {"frequency_cm-1": 819, "symmetry": "B1g", "allowed_in": "Raman", "gruneisen_parameter": 0.14, "slope_cm-1_per_GPa": 4.8, "kinetic_energy_and_motion": "O 78%, Se 22%; stretches Se–O antisymmetrically"}, {"frequency_cm-1": 820, "symmetry": "B2u", "allowed_in": "infrared", "gruneisen_parameter": 0.14, "slope_cm-1_per_GPa": 4.9, "kinetic_energy_and_motion": "O 78%, Se 22%; stretches Se–O antisymmetrically"}, {"frequency_cm-1": 825, "symmetry": "Au", "allowed_in": "neither Raman nor infrared", "gruneisen_parameter": 0.16, "slope_cm-1_per_GPa": 5.7, "kinetic_energy_and_motion": "O 78%, Se 22%; stretches Se–O antisymmetrically"}, {"frequency_cm-1": 826, "symmetry": "B3g", "allowed_in": "Raman", "gruneisen_parameter": 0.16, "slope_cm-1_per_GPa": 5.7, "kinetic_energy_and_motion": "O 78%, Se 22%; stretches Se–O antisymmetrically"}, {"frequency_cm-1": 838, "symmetry": "B3u", "allowed_in": "infrared", "gruneisen_parameter": 0.15, "slope_cm-1_per_GPa": 5.2, "kinetic_energy_and_motion": "O 80%, Se 20%; stretches Se–O antisymmetrically"}, {"frequency_cm-1": 843, "symmetry": "Ag", "allowed_in": "Raman", "gruneisen_parameter": 0.12, "slope_cm-1_per_GPa": 4.3, "kinetic_energy_and_motion": "O 79%, Se 21%; stretches Se–O antisymmetrically"}, {"frequency_cm-1": 848, "symmetry": "B2g", "allowed_in": "Raman", "gruneisen_parameter": 0.16, "slope_cm-1_per_GPa": 5.8, "kinetic_energy_and_motion": "O 78%, Se 22%; stretches Se–O antisymmetrically"}, {"frequency_cm-1": 848, "symmetry": "B1u", "allowed_in": "infrared", "gruneisen_parameter": 0.02, "slope_cm-1_per_GPa": 0.8, "kinetic_energy_and_motion": "O 80%, Se 20%; stretches Se–O antisymmetrically"}, {"frequency_cm-1": 860, "symmetry": "B3u", "allowed_in": "infrared", "gruneisen_parameter": 0.04, "slope_cm-1_per_GPa": 1.4, "kinetic_energy_and_motion": "O 78%, Se 21%; stretches Se–O antisymmetrically"}], "bulk_modulus_GPa": 23, "percent_change_of_axes_for_1_percent_of_volume": {"a": 0.35, "b": 0.04, "c": 0.6}}, "ground_state": {"method": "r²SCAN", "program": "dft", "energy_above_hull_meV_per_atom": 0, "magnetic_order": "none"}, "notes_on_the_results": {"notes": ["The lines at 15, 24, 55 and 58 cm⁻¹ move too unevenly on the two sides to have a single slope. Squeezing and stretching give Grüneisen parameters of 9.06 and −4.06 at 15 cm⁻¹; 6.01 and −7.37 at 24 cm⁻¹; 4.05 and 1.01 at 55 cm⁻¹; 2.11 and −0.99 at 58 cm⁻¹. Any other figure for such a line is the mean of the two sides', and counts as no value.", "The lowest frequency is too near zero to tell whether the crystal would distort, since for such a vibration a real one under 20 cm⁻¹ can't be told from an imaginary one.", "A separate calculation of its harmonic spectrum, by frozen waves, found no imaginary mode at its own wavevectors.", "The remaining notes are on the crystal's structure and ground state.", "The ground state's band edges weren't searched for again with spin–orbit coupling, so its gap with that may be too wide."]}, "run_times": {"this_property": ["r²SCAN relaxation in a fixed cell, 8 runs (28 atoms, 80 k-points): from 10 s (1 step) to 42 s (6 steps) on 16 vCPUs (AMD EPYC), summing to 4.3 min.", "r²SCAN DFPT Γ-point phonons with their ground state, 3 runs (28 atoms, 16 k-points): 38 to 88 s each on 16 vCPUs, summing to 3.4 min.", "Together these used 2.1 vCPU-hours."]}}